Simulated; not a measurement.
{"formula": "EuZnGe", "space_group": "P6_3/mmc", "property": "band gap", "method": {"name": "HSE06, without phonons or spin–orbit coupling", "program": "dft", "known_error": "In our tests HSE06 closed several narrow gaps, of up to 0.3 eV, and an optical one of 0.75 eV. A zero can also be false where the real crystal has a lower symmetry."}, "notes": ["The remaining notes are on the crystal's structure and ground state.", "r²SCAN puts Eu's filled 4f levels too high, which narrows the gap of a compound of divalent Eu or closes it, and its volume can be 5% too small.", "r²SCAN can choose the wrong magnetic order in a metal."], "values": {"band_gap_eV": 0.0}, "structure": {"cell": {"a": 4.279, "c": 8.6}, "sites": [["Eu", "2a", 0, 0, 0], ["Zn", "2c", "1/3", "2/3", 0.25], ["Ge", "2d", "1/3", "2/3", 0.75]], "relaxed_in": "r²SCAN", "starting_structure": "a calculated one from the Materials Project"}, "ground_state": {"method": "r²SCAN", "program": "dft", "energy_above_hull_meV_per_atom": 0, "band_gap_eV": 0.0, "magnetic_order": "ferromagnetic"}, "notes_on_the_results": {"notes": ["Neither spin has a gap at the Fermi level in HSE06."]}, "run_times": {"this_property": ["HSE06 single point with band energies, 2 runs (6 atoms, 196 k-points, bands at 8 k-points, spin-polarised): 3.7 to 4.2 min each on 16 vCPUs (AMD EPYC).", "PBEsol+U single point, 2 runs (6 atoms, 32 k-points, spin-polarised): 6 to 8 s each on 4 vCPUs (Intel Xeon).", "PBEsol+U search for the lowest filling of the orbitals (6 atoms, 32 k-points, spin-polarised, light settings): 10 s on 4 vCPUs (Intel Xeon).", "Together these used 2.1 vCPU-hours."]}}